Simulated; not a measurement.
{"formula": "Y5Mg4Ag", "space_group": "P4/mmm", "property": "plasma frequency and Fermi velocity", "method": {"name": "r²SCAN", "program": "The DFT code and BoltzTraP2 26.3.1", "known_error": "In our tests on 28 metals, its plasma frequencies missed the measured ones by 13% in the median and were mostly too high, most of all in the magnets Fe and FeSn, at 1.7 and 2.6 times the measured."}, "notes": ["BoltzTraP2 interpolated the bands from 220 irreducible k-points. The sums over the Fermi surface are at 300 K, without spin–orbit coupling. The plasma frequency is Drude's, unscreened. All electrons are taken to have one mean free path λ, which isn't calculated. Correlations that make electrons heavier are left out.", "These are the figures of the magnetic order that is given, and can change much with that order."], "caution": "The crystal's structure or ground state is in some doubt; see the notes after the results.", "values": {"plasma_frequency_eV": 3.13, "rms_fermi_velocity_1e5_m_per_s": 3.4, "resistivity_times_mean_free_path_1e-16_ohm_m2": 18.5, "lowest_plasma_frequency_eV": 3.08, "highest_plasma_frequency_eV": 3.15, "resistivity_times_mean_free_path_along_best_axis_1e-16_ohm_m2": 17.7, "resistivity_times_mean_free_path_along_worst_axis_1e-16_ohm_m2": 20.4, "spin_polarisation_of_current_percent": -3}, "structure": {"cell": {"a": 3.751, "c": 19.082}, "sites": [["Y", "1a", 0, 0, 0], ["Y", "2g", 0, 0, 0.205], ["Y", "2g", 0, 0, 0.4089], ["Mg", "2h", 0.5, 0.5, 0.1025], ["Mg", "2h", 0.5, 0.5, 0.3048], ["Ag", "1d", 0.5, 0.5, 0.5]], "relaxed_in": "r²SCAN", "starting_structure": "a calculated one from the Alexandria database"}, "ground_state": {"method": "r²SCAN", "program": "dft", "energy_above_hull_meV_per_atom": 4, "magnetic_order": "ferrimagnetic", "kind_of_order_is_decided_in_this_method": false}, "notes_on_the_results": {"notes": ["The plasma frequency is 3.15 eV in the ab plane and 3.08 along c, with a root mean square of 3.13.", "The resistivity times λ is 17.7 × 10⁻¹⁶ Ω m² in the ab plane and 20.4 along c, with a harmonic mean of 18.5.", "The mean plasma frequency is 2.18 eV for the majority spin and 2.24 eV for the minority spin, which add in squares. In these sums the two spins have 0.44 and 0.43 states per eV and atom, with root-mean-square velocities of 3.33 and 3.47 × 10⁵ m/s. With one relaxation time, the current's spin polarisation is 3%, in favour of the minority spin.", "The remaining notes are on the crystal's structure and ground state.", "The magnetic order is undecided, since the lowest states are too close to rank with confidence. DFT often gives a metal weak moments that the real one lacks, so this one's may not be real."]}, "run_times": {"this_property": ["r²SCAN single point with band energies, 5 runs (10 atoms, 507 k-points, spin-polarised): from 18 s (bands at 44 k-points) to 36 s (bands at 320 k-points) on 16 vCPUs (AMD EPYC), summing to 2.2 min.", "BoltzTraP2, band interpolation and Boltzmann transport, 3 runs (10 atoms): from 8 s (22 bands, 44 irreducible k-points) to 9 s (22 bands, 220 irreducible k-points) on 4 vCPUs (AMD EPYC), summing to 25 s.", "Together these used 38 vCPU-minutes."]}}